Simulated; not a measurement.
{"title": "Diffusion of Os through TiB₂, by Ti vacancies", "series": ["Guests in TiB₂, on the Ti site", "Os in conducting borides, oxides and phosphides, on a metal's site"], "method": "Plane-wave PAW DFT in our DFT code, in a neutral periodic cell of the ideal crystal, of fixed size, at 0 K, with no zero-point energy or spin–orbit coupling. The learned potential PET-OMat-S 1.0 proposed starting structures, and gives none of the values. r²SCAN relaxed them with quicker settings: a 2×2×2 k-mesh, a smearing of 0.2 eV, coarser grids, larger cores for a host's late metals, and plane waves that fade out around 390 eV. r²SCAN's energies are single points at those structures, on a 6×6×5 mesh (interpolated from a coarser one) with that cutoff at 570 eV and a search for lower electronic and magnetic states, and are extrapolated from a smearing of 0.1 eV to none. PBEsol, RPBE and optB86b-vdW gave single points on the coarse mesh, with spin only where r²SCAN has moments and with those structures stretched to each one's own lattice, and take r²SCAN's correction for the mesh.", "search": "The potential found 10 forms and tried 60 paths between them. r²SCAN then made 18 relaxations, screened the saddles that could matter by single points, and made 12 climbing-image elastic bands, from bent starts. No saddle's vibrations were calculated. The search allows one vacancy, within 5.5 Å of the guest, and at most one host atom on a wrong site, so it leaves out clusters of vacancies. This is diffusion through the perfect lattice, while in a real film grain boundaries are often much faster.", "definitions": "The migration barrier is the highest saddle of the lowest path found on which the guest can travel without end, over the defect's lowest form. The pair has to travel as a whole, so the vacancy must also get round the guest, or leave it and come back. A binding energy is positive where the two attract. The activation energies are the highest saddle over the lone guest on its site, with and without the cost of making the vacancy, and hold at low temperature while few guests are paired. But where a vacancy costs less than the binding energy, most guests on these sites are paired in equilibrium, so the one with equilibrium vacancies counts from the pair, and equals the migration barrier. Clusters aren't allowed for. A guest that prefers another sort of site has to pay that difference too. A removed host atom goes to a reservoir at either of two limits. Each is where the host meets that pure element (hexagonal close-packed Ti; α-rhombohedral B) or, if that comes first, where the other element's vacancies cost nothing. Each method has its own limits, which are named as in r²SCAN. These are outer bounds, which ignore antisites, the host's other compounds and any that the guest would form. A relaxation volume is by how much the defect would swell the crystal at a fixed shape (which the bulk modulus also assumes), and directions are on the conventional cell's three axes.", "known_errors": "Against measurements, the main method's activation energies with equilibrium vacancies, taken at a pure element's chemical potential or midway between the two and not at these records' narrower limits, were 51% off on average (2.25 eV, and at worst 101% too high, for Mo in MoSi₂) for 10 cases in TiC, ZrC, NbC, NiAl, MoSi₂, TiSi₂, CoSi₂ and TiN, and 9 were too high. That misses our mark for the values. The other functionals erred alike. The cell's size and the search's limits explain a part. The rest, which wasn't tested, is probably that real samples are off stoichiometry, and diffuse by clusters of defects or along boundaries. So diffusion in a real film may be many decades faster. The barrier wasn't checked apart from the other terms. In tests, a final mesh 1.6 times as dense moved 9 barriers by 0.01 eV on average (0.4% of their size, and 0.03 eV at most), and 21 vacancies' formation energies by 0.03 eV on average (1.4% of their size, and 0.13 eV at most). Cells of twice the size moved 14 barriers by 0.09 eV on average (3.0% of their size, and 0.39 eV at most), and 12 vacancies' formation energies by 0.07 eV on average (2.3% of their size, and 0.29 eV at most). VASP in our DFT code's place moved 7 barriers by 0.01 eV on average (0.3% of their size, and 0.02 eV at most), and 4 vacancies' formation energies by 0.01 eV on average (0.3% of their size, and 0.02 eV at most). The search can miss a lower path or form. Of 53 routes that a test searched again, twice as hard and with other potentials, 4 ended with a saddle or a resting form over 0.1 eV lower, and 2 with one that much higher, by up to 23% of the barrier. Binding energies are less sure in proportion. The denser mesh moved 7 of them by 0.03 eV on average (9% of their size, and 0.06 eV at most), and the larger cells moved 10 by 0.04 eV (10%, and 0.14 eV at most).", "host": {"name": "TiB₂", "structure": "AlB₂ type", "space_group": "P6/mmm (191)", "r²SCAN lattice constants, Å": [3.025, 3.025, 3.222], "r²SCAN bulk modulus, GPa": 263, "supercell": "192 sites, at least 12.1 Å from their images", "formation energy, eV per atom": {"r²SCAN": -1.12, "PBEsol": -1.13, "RPBE": -1.04, "optB86b-vdW": -1.1}, "r²SCAN mean Bader charges, e": {"Ti": 1.54, "B": -0.77}, "r²SCAN chemical potentials, in eV from the pure elements'": {"Ti-rich": {"Ti": 0.0, "B": -1.68}, "B-rich": {"Ti": -3.36, "B": 0.0}}}, "values": {"migration barrier, eV": {"r²SCAN": 5.88, "PBEsol": 6.19, "RPBE": 5.64, "optB86b-vdW": 5.83}, "vacancy's formation energy, eV": {"against pure Ti": {"r²SCAN": 5.19, "PBEsol": 5.6, "RPBE": 4.92, "optB86b-vdW": 5.27}, "Ti-rich": {"r²SCAN": 5.19, "PBEsol": 5.6, "RPBE": 4.92, "optB86b-vdW": 5.27}, "B-rich": {"r²SCAN": 1.82, "PBEsol": 2.21, "RPBE": 1.81, "optB86b-vdW": 1.98}}, "activation energy with equilibrium vacancies, eV": {"Ti-rich": {"r²SCAN": 10.15, "PBEsol": 10.85, "RPBE": 9.68, "optB86b-vdW": 10.2}, "B-rich": {"r²SCAN": 6.79, "PBEsol": 7.47, "RPBE": 6.57, "optB86b-vdW": 6.91}}, "binding energy of the lowest pair, eV": {"r²SCAN": 0.92, "PBEsol": 0.93, "RPBE": 0.88, "optB86b-vdW": 0.9}, "activation energy at a fixed concentration of vacancies, eV": {"r²SCAN": 4.97, "PBEsol": 5.25, "RPBE": 4.76, "optB86b-vdW": 4.93}, "r²SCAN binding energy of a pair 5.24 Å apart, partly with the quicker settings, eV": 0.16, "the path's highest hop that moves the guest": {"in which": "the guest moves 2.95 Å", "its top over the lowest pair, eV": {"r²SCAN": 5.88, "PBEsol": 6.19, "RPBE": 5.64, "optB86b-vdW": 5.83}}, "directions": "That barrier is for travel within the (0 0 1) plane or any equivalent. A vacancy that goes further than 5.5 Å from the guest wasn't tried, and might open more directions at that barrier.", "migration barrier in all three dimensions (an upper bound), eV": {"r²SCAN": 9.07, "PBEsol": 9.17, "RPBE": 8.62, "optB86b-vdW": 8.95}, "agreement": "r²SCAN, PBEsol, RPBE and optB86b-vdW put the migration barrier from 5.64 to 6.19 eV, a spread of 9% of r²SCAN's value."}, "rates": {"about": "Each is log₁₀ of a rate in s⁻¹, as ν exp(−E/kT) with that functional's energy. ν is 4.1 THz, the frequency in a sine-shaped well of the limiting hop's r²SCAN height, length and mass. That leaves out the entropy and the number of equivalent hops, which can add two or more decades, and an error of 0.1 eV is 0.75 decades at 400 °C.", "one pair's passages over the highest saddle": {"100 °C": {"r²SCAN": -66.8, "PBEsol": -70.9, "RPBE": -63.5, "optB86b-vdW": -66.2}, "400 °C": {"r²SCAN": -31.4, "PBEsol": -33.7, "RPBE": -29.6, "optB86b-vdW": -31.1}, "800 °C": {"r²SCAN": -15.0, "PBEsol": -16.4, "RPBE": -13.9, "optB86b-vdW": -14.8}}}, "the lowest form, in r²SCAN": {"form": "The guest is on a site of Ti, 0.04 Å from its centre. Empty site: Ti (3.0 Å from the guest).", "guest's nearest atoms' distances, Å": {"B": [2.35, 2.35, 2.35, 2.35, 2.38, 2.39, 2.39, 2.39, 2.42, 2.42, 2.42, 2.42], "Ti": [3.01, 3.01, 3.04, 3.05]}, "guest's Bader charge, e": 0.23, "guest's Bader volume, Å³": 14.8, "guest's moment, μB": 0.0, "relaxation volume, Å³": -3.2, "atoms around the guest (x y z from it, Å)": "B 1.49 -0.87 -1.60; B 1.49 0.87 -1.60; B 1.49 -0.87 1.60; B 1.49 0.87 1.60; B -0.03 -1.74 -1.63; B -0.03 -1.74 1.63; B -0.03 1.74 -1.63; B -0.03 1.74 1.63; B -1.55 -0.87 -1.63; B -1.55 0.88 -1.63; B -1.55 -0.87 1.64; B -1.55 0.88 1.64; Ti 1.48 -2.61 0.00; Ti 1.48 2.62 0.00; Ti -1.55 -2.62 0.00; Ti -1.55 2.62 0.00; Ti -3.05 0.00 0.00; Ti -0.03 0.00 3.23; Ti -0.03 0.00 -3.23"}, "the highest saddle, in r²SCAN": {"on a hop in which": "the guest moves 2.95 Å", "guest's nearest atoms' distances, Å": {"B": [2.03, 2.03, 2.18, 2.18, 2.47, 2.47, 2.47, 2.48], "Ti": [2.38]}, "guest's Bader charge, e": 0.02, "guest's Bader volume, Å³": 16.6, "guest's moment, μB": 0.17, "relaxation volume, Å³": 5.9, "atoms around the guest (x y z from it, Å)": "B 0.00 0.41 -1.99; B 0.00 0.41 1.99; B 0.00 -1.35 -1.71; B 0.00 -1.35 1.71; Ti 0.00 2.38 0.00; B -1.47 1.22 -1.57; B -1.47 1.22 1.57; B 1.47 1.22 -1.57; B 1.47 1.22 1.57; Ti 0.00 -3.03 0.00; B -1.52 -2.19 -1.62; B -1.52 -2.19 1.62; B 1.53 -2.19 -1.62; B 1.53 -2.19 1.62; B -3.01 0.40 -1.61; B -3.01 0.40 1.61; B 3.02 0.40 -1.61; B 3.02 0.40 1.61"}, "path": {"about": "Energies here are r²SCAN's with the quicker settings, over form A, which is the lowest with the final ones. These hops can be repeated without end, and each round advances the guest by 1.51 Å along [0 1 0] on average.", "forms": {"A": {"energy, eV": 0.0, "form": "The guest is on a site of Ti, 0.04 Å from its centre. Empty site: Ti (3.0 Å from the guest)."}}, "hops": [{"from": "A", "to": "A", "in which": "an atom of Ti moves 3.01 Å", "top, eV": 5.83}, {"from": "A", "to": "A", "in which": "the guest moves 2.95 Å", "top, eV": 5.8}]}, "run_times": ["r²SCAN relaxation of the perfect supercell, in our DFT code (192 atoms): 76 s on 16 vCPUs (AMD EPYC).", "r²SCAN single points at the full cutoff, on the fine mesh with a search for lower electronic states, and on the coarse mesh, in our DFT code, 7 runs (191 to 192 atoms): 30 to 55 s each on one H100.", "single points in PBEsol, RPBE, optB86b-vdW, in our DFT code, 4 runs (191 to 192 atoms): 11 to 50 s each on one H100.", "relaxations of a reference crystal or molecule in each functional, in our DFT code, 8 runs (2 to 36 atoms): 12 to 83 s each on 8 vCPUs (AMD EPYC).", "a search for forms and paths with the learned potential PET-OMat-S 1.0, which only proposes structures (191 atoms): 1,638 s on 8 vCPUs (AMD EPYC).", "a stretch of the search for the lowest path, which is many r²SCAN relaxations and elastic bands, in our DFT code (191 atoms): 845 s on one H100.", "a search for single sites' forms with the learned potential PET-OMat-S 1.0, which only proposes structures, 2 runs (191 to 192 atoms): 122 to 612 s each on 4 vCPUs (AMD EPYC).", "r²SCAN relaxations of one site, in our DFT code, 2 runs (191 to 192 atoms): 74 to 314 s each on 8 vCPUs (AMD EPYC, AMD EPYC 9755)."]}